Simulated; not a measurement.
{"formula": "EuNiSi2", "space_group": "Cmcm", "property": "surface energy and work function", "of": {"face": "(0 1 0)", "terminations": ["half a plane of Eu, with Ni at 1.21 Å beneath it as cut", "half a plane of Eu, with Si at 1.08 Å beneath it as cut"]}, "method": {"name": "r²SCAN on a slab", "program": "dft", "known_error": "In our r²SCAN tests on four faces of Fe and Ni, work functions were 0.25 to 1.0 eV too low, and Fe's mean surface energy matched measurement; other magnets' are untested."}, "notes": ["The slab was started in the crystal's magnetic order, and no other was tried at the face.", "The surface stress is rough: in our test on one face of a metal, it went from 0.8 to 1.9 N/m with the mesh and the thickness.", "The moments are sizes, for each element's outermost atoms, however deep those lie. Each is within a sphere whose radius is about 0.4 of its atom's shortest bond, so a change in that bond at the face changes the value by that alone.", "The cut leaves half of one plane on each side, and a face that ends in a whole plane can have very different values.", "The cut breaks 30.0 Eu–Si (3.08 to 3.21 Å), 12.0 Eu–Ni (3.13 Å) and 6.0 Ni–Si (2.30 Å) bonds per nm², for the two new faces together.", "The slab's two sides differ, so its energy and stress are their means, and any pair of numbers is in the order of the terminations.", "The slab is bare and stoichiometric. A learned potential (PET-OMat) chose its cut and starting positions, from which r²SCAN relaxed it, with its middle held. A reconstruction may have been missed, and no other thickness was tried.", "The remaining notes are on the crystal's structure and ground state.", "r²SCAN puts Eu's filled 4f levels too high, which narrows the gap of a compound of divalent Eu or closes it, and its volume can be 5% too small. It also binds trivalent Eu too weakly, by about 0.6 eV for each Eu atom beyond its usual error, in our test against measurement.", "r²SCAN can choose the wrong magnetic order in a metal."], "structure": {"cell": {"a": 4.15, "b": 16.455, "c": 4.015}, "sites": [["Eu", "4c", 0, 0.1074, 0.25], ["Ni", "4c", 0, 0.319, 0.25], ["Si", "4c", 0, 0.4585, 0.25], ["Si", "4c", 0, 0.7504, 0.25]], "relaxed_in": "r²SCAN", "starting_structure": "a calculated one from the Materials Project", "slab": {"atoms": 32, "thickness_A": 16.5, "surface_cell": {"a": 5.78, "b": 5.77, "gamma": 88.1}}}, "values": {"mean_surface_energy_J_per_m2": 1.58, "work_function_eV": [2.08, 2.33], "mean_tensile_surface_stress_averaged_over_directions_N_per_m": 1.0, "outer_atoms_move_out_from_slab_middle_A": [{"Eu": -0.14}, {"Eu": -0.03}], "moment_within_spheres_of_topmost_atoms_μB": [{"Eu": 6.83}, {"Eu": 6.84}], "their_moment_within_spheres_in_the_crystal_μB": [{"Eu": 6.65}, {"Eu": 6.65}]}, "ground_state": {"method": "r²SCAN", "program": "dft", "energy_above_hull_meV_per_atom": 0, "magnetic_order": "antiferromagnetic"}, "notes_on_the_results": {"notes": ["Another cut of this face gives 1.68 J/m², as the mean of its two sides."]}, "run_times": {"this_property": ["The learned potential PET-OMat, first guess at the structure, which DFT may not use (16 atoms): 8 s on 4 vCPUs (AMD EPYC).", "The learned potential PET-OMat, screening and relaxations of candidate slabs, 4 runs: from 29 s (at most 96 atoms, 1 face) to 2.9 min (at most 96 atoms, 12 faces) on 16 vCPUs (AMD EPYC), summing to 5.4 min.", "r²SCAN relaxation in a fixed cell, 4 runs (spin-polarised, cell with vacuum): from 99 s (48 atoms, 25 k-points, 4 steps) to 3.1 min (32 atoms, 49 k-points, 6 steps) on 16 vCPUs (AMD EPYC), summing to 8.9 min.", "r²SCAN single point, 7 runs (spin-polarised): from 81 s (16 atoms, 800 k-points) to 3.2 min (32 atoms, 100 k-points, cell with vacuum) on 16 vCPUs (AMD EPYC), summing to 16 min.", "Together these used 8.2 vCPU-hours.", "These runs were for 4 cuts of its faces together."]}}